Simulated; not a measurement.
{"formula": "AgCrHfSe4", "space_group": "Imma", "property": "effective masses", "method": {"name": "r²SCAN without spin–orbit coupling or phonons, as the bare bands' conductivity masses, averaged over each edge's carriers at 300 K", "program": "The DFT code and BoltzTraP2 26.3.1", "known_error": "We have no test on magnets, whose masses depend strongly on the functional."}, "notes": ["A carrier's mass is the harmonic mean over directions.", "The distance to the next band is the least at one k-point, among the states within 0.1 eV of the edge.", "The moments are held in their order, which a real crystal may have lost at 300 K. Another order, even of nearly the same energy, can halve or double a heavy mass.", "The remaining notes are on the crystal's structure and ground state.", "With spin–orbit coupling a gap in r²SCAN is usually too narrow, so it needn't be nearer the real one than the gap without.", "r²SCAN can choose the wrong magnetic order, or give one to a crystal that really has none."], "caution": "The crystal's structure or ground state is in some doubt; see the notes after the results.", "values": {"electron_mass_mₑ": 0.75, "electron_masses_by_direction_mₑ": {"along b": 0.41, "along a": 0.84, "along c": 2.7}, "electron_density_of_states_mass_mₑ": 0.83, "effective_density_of_conduction_states_at_300_K_per_cm3": 1.9e+19, "distance_to_the_next_conduction_band_of_its_spin_eV": 0.01, "hole_mass_mₑ": 0.62, "hole_masses_by_direction_mₑ": {"along b": 0.43, "along c": 0.64, "along a": 1.0}, "hole_density_of_states_mass_mₑ": 1.1, "effective_density_of_valence_states_at_300_K_per_cm3": 2.8e+19, "distance_to_the_next_valence_band_of_its_spin_eV": 0.0}, "structure": {"cell": {"a": 7.758, "b": 7.788, "c": 10.927}, "sites": [["Ag", "4e", 0, 0.25, 0.6349], ["Cr", "4c", 0.25, 0.25, 0.25], ["Hf", "4a", 0, 0, 0], ["Se", "8h", 0, 0.0323, 0.2433], ["Se", "8i", 0.2365, 0.25, 0.0128]], "relaxed_in": "r²SCAN", "starting_structure": "a calculated one, made by putting other elements into a structure from the Materials Project or the Crystallography Open Database and relaxing it with the learned potential PET-OMat"}, "ground_state": {"method": "r²SCAN", "program": "dft", "energy_above_hull_meV_per_atom": 10, "magnetic_order": "antiferromagnetic"}, "notes_on_the_results": {"notes": ["The magnetic cell is twice as large as the crystal's primitive cell. That folds the bands, so the next band can be the same one, brought from another wavevector.", "The remaining notes are on the crystal's structure and ground state.", "The ground state's band edges weren't searched for again with spin–orbit coupling, so its gap with that may be too wide.", "Without a U, the gap in r²SCAN of a compound with moments on an open d shell can be several times too narrow."]}, "run_times": {"this_property": ["r²SCAN single point with band energies, 8 runs (28 atoms, 64 k-points, spin-polarised): from 59 s (bands at 24 k-points) to 4.0 min (bands at 199 k-points) on 16 vCPUs (AMD EPYC), summing to 24 min.", "BoltzTraP2, band interpolation and Boltzmann transport (28 atoms, 18 bands, 590 irreducible k-points): 13 s on 4 vCPUs (AMD EPYC).", "Together these used 6.4 vCPU-hours."]}}